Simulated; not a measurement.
{"formula": "PdIn2Ga3", "space_group": "P6_3/mmc", "property": "electric field gradients and quadrupole couplings", "method": {"name": "r²SCAN", "program": "our DFT code", "known_error": "In our tests on 74 crystals, 83 quadrupole couplings of various elements lay typically 10% from the measured ones, and within 25% four times in five, though small ones can be far off."}, "notes": ["The gradients are for atoms at rest. Vzz is the tensor's principal value of largest size. A coupling is the size of eQVzz/h, for the isotope's tabulated quadrupole moment Q (Stone, IAEA, INDC(NDS)-0833, 2021).", "Spin–orbit coupling is left out, which can move the gradients at and beside In. In our tests it moved some heavy elements' by next to nothing, and Bi's in Bi₂Se₃ by over half.", "The gradient at Pd is what is left of large parts that cancel. In our repeats of gradients over 0.3 × 10²¹ V/m² that passed our other checks, our DFT code's and VASP's sizes differed by over a quarter at 3 of 36 sites of Pd and 12 of 55 of Pt."], "caution": "Some of these results are doubtful; see the notes after them.", "values": {"sites": {"Pd": {"Vzz_1e21_V_per_m2": -2.35, "asymmetry": 0.0, "isotope": "105Pd", "quadrupole_coupling_size_MHz": 37.5, "highest_NQR_line_MHz": 11.2}, "In": {"Vzz_1e21_V_per_m2": 1.37, "asymmetry": 0.0, "isotope": "115In", "quadrupole_coupling_size_MHz": 25.5, "highest_NQR_line_MHz": 4.25}, "Ga": {"Vzz_1e21_V_per_m2": 2.47, "asymmetry": 0.21, "Vzz_axis": "at right angles to c", "isotope": "69Ga", "quadrupole_coupling_size_MHz": 10.2, "highest_NQR_line_MHz": 5.14}}}, "structure": {"cell": {"a": 5.416, "c": 8.965}, "sites": [["Pd", "2a", 0, 0, 0], ["In", "4f", "1/3", "2/3", 0.0656], ["Ga", "6h", 0.8323, 0.6646, 0.25]], "relaxed_in": "r²SCAN", "starting_structure": "a calculated one from the Alexandria database"}, "ground_state": {"method": "r²SCAN", "program": "our DFT code", "energy_above_hull_meV_per_atom": 155, "magnetic_order": "none"}, "notes_on_the_results": {"notes": ["At Ga, a coarser mesh of k-points changes the gradient by 5%.", "By Löwdin's projections, Ga's p orbital along the axis of Vzz holds 0.64 electrons, and the two across it 0.69 each on average. These counts move charge from anions to cations, so they compare only between sites with like neighbours, and to about 0.03 electron. In our tests an imbalance of under 0.2 electron followed the gradient poorly.", "At Pd and In, a coarser mesh of k-points may change the gradient by up to a quarter, or by 0.04 × 10²¹ V/m² where it is small."]}, "run_times": {"this_property": ["Our DFT code, r²SCAN single point with electric field gradients (12 atoms, 1,008 k-points): 8 s on 16 vCPUs (AMD EPYC).", "Our DFT code, r²SCAN single point with electric field gradients (12 atoms, 486 k-points): 20 s on 4 vCPUs (AMD EPYC).", "Our DFT code, r²SCAN single point (12 atoms, 486 k-points): 34 s on 4 vCPUs (Intel Xeon).", "Together these used 5.7 vCPU-minutes."]}}